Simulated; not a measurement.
{"formula": "Sb2TeSe2", "space_group": "R3m", "property": "point defect", "of": {"defect": "F on Te's site"}, "method": {"name": "HSE06 supercell at one k-point, with the atoms held where r²SCAN+rVV10 left them after a search in PBEsol, and corrected for its size", "program": "VASP 6.6.1, with our DFT code for the band gap and the permittivities, and pydefect 0.10.1 for the correction", "known_error": "Twenty donors' levels were 0.13 eV from measured ones on average, but the eight deeper than 0.1 eV were 0.3 off and the worst 1.2."}, "notes": ["Charges from +1 to −1 were calculated, in a supercell of 50 atoms whose images lie 10.9 Å apart. There, at one mean-value k-point, away from Γ, VASP relaxed nine defect structures with PBEsol, and then, with r²SCAN+rVV10, the best at each charge that the defect held. A relaxation stops, often at its first step in the second functional, once it is predicted to gain under 4 meV more in the first or 8 meV in the second, and that gain is counted. One that runs out of steps may have up to 50 meV left. The size correction (after Kumagai and Oba) uses a static permittivity of 21 to 189 by axis.", "A DX centre isn't ruled out, since the search has missed that deep state of charge −1 in other such donors. Only the nearest neighbours are listed, so longer bonds may be left out.", "A shallow level's depth isn't the hybrid's own, since the model takes its mass and permittivity from the study in r²SCAN.", "The remaining notes are on the crystal's structure and ground state.", "The ground state's two gaps alone don't show whether spin–orbit coupling has inverted the bands.", "Without spin–orbit coupling, a narrow gap in r²SCAN+rVV10 of a compound of Sb, Te, Hg or Tl can be too wide as well as too narrow.", "With spin–orbit coupling a gap in r²SCAN+rVV10 is usually too narrow, unless the bands are inverted, so it needn't be nearer the real one than the gap without."], "caution": "The crystal's structure or ground state is in some doubt; see the notes after the results.", "values": {"host_band_gap_eV": 0.64, "stable_charges": [1, 0], "transition_levels": [{"charges": "+1/0", "above_valence_band_eV": 0.64, "below_conduction_band_eV": 0.0, "kind": "shallow donor"}]}, "structure": {"cell": {"a": 4.116, "c": 29.679}, "sites": [["Sb", "3a", 0, 0, 0], ["Sb", "3a", 0, 0, 0.2097], ["Te", "3a", 0, 0, 0.3928], ["Se", "3a", 0, 0, 0.6041], ["Se", "3a", 0, 0, 0.8258]], "relaxed_in": "r²SCAN+rVV10", "starting_structure": "a calculated one from the Materials Project"}, "ground_state": {"method": "r²SCAN+rVV10", "program": "our DFT code", "energy_above_hull_meV_per_atom": 9, "magnetic_order": "none"}, "notes_on_the_results": {"notes": ["VASP then ran HSE06 on two of the defect's structures and on the perfect cell, with the atoms held. Those are the states that were stable in r²SCAN or might become so, and the hybrid hasn't tested any other charge. The valence-band top is the perfect cell's highest level, moved by r²SCAN's step from its k-point to the true top, and the gap of 0.6 eV is HSE06's by our DFT code. These values leave out spin–orbit coupling, which narrows the ground state's gap by 0.33 eV.", "As the Fermi level rises through the gap, the defect's charge goes from +1 to 0. (+1/0) is shallow: no deeper state of its electron was found, and a hydrogen-like model with a calculated band mass of 0.84 free-electron masses binds it by under 0.01 eV. No negative state was found to be stable in the gap (though the crossing (+1/−1) lies only 0.07 eV inside the conduction band).", "Counting from the valence-band top, the study from r²SCAN+rVV10's energies, in the same gap, has (+1/−1) at 0.52 eV.", "At a charge of +1, it has 3 Sb at 2.48 to 2.51 Å, where Te had 3 Sb at 2.96 Å, and lies 1.1 Å off the site.", "The remaining notes are on the crystal's structure and ground state.", "Learned potentials relaxed some other structures of this formula and put them higher, and DFT didn't calculate them, so one may still be lower."]}, "run_times": {"this_property": ["Our DFT code, r²SCAN single point, 2 runs (5 atoms): 7 s (100 k-points) and 10 s (338 k-points) on 4 vCPUs (AMD EPYC).", "Our DFT code, r²SCAN single point with band energies, 4 runs (5 atoms): from 7 s (144 k-points, bands at 4 k-points) to 17 s (200 k-points, bands at 104 k-points) on 4 vCPUs (AMD EPYC), summing to 45 s.", "Our DFT code, HSE06 single point with band energies (5 atoms, 121 k-points, bands at 8 k-points): 1.9 min on 16 vCPUs (AMD EPYC).", "Our DFT code, r²SCAN DFPT Γ-point phonons, permittivity and Born charges with their ground state (5 atoms, 338 k-points, 3,267-point k-mesh for the density and further k-points of its own for the field's response): 74 s on 16 vCPUs (AMD EPYC).", "pydefect, finite-size charge corrections, 10 runs: 2 to 5 s each on 4 vCPUs, summing to 36 s.", "Its runs, timed or not, include those on the perfect crystal, and the semilocal search for the defect's structures."]}}